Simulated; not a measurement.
{"formula": "C8H6Cl2O4", "space_group": "Pnma", "property": "point defect", "of": {"defect": "C vacancy", "site": ["C", "8d", 0.0112, 0.59, 0.7069]}, "method": {"name": "r²SCAN+rVV10 supercell at one k-point, searched from several starting structures in PBEsol, corrected for its size, and set against HSE06's band edges", "program": "VASP 6.6.1, with our DFT code for the band edges and the permittivity, and pydefect 0.10.1 for the correction"}, "notes": ["Only the nearest neighbours are listed, so longer bonds may be left out."], "caution": "Some of these results are doubtful; see the notes after them.", "structure": {"cell": {"a": 9.891, "b": 15.994, "c": 5.403}, "sites": [["C", "4c", 0.1103, 0.25, 0.1661], ["C", "4c", 0.2841, 0.25, 0.7395], ["C", "8d", 0.0112, 0.59, 0.7069], ["C", "8d", 0.1429, 0.1701, 0.036], ["C", "8d", 0.2312, 0.1719, 0.8436], ["H", "8d", 0.0261, 0.0997, 0.48], ["H", "8d", 0.0478, 0.5265, 0.7313], ["H", "8d", 0.0904, 0.6346, 0.7514], ["O", "4c", 0.0667, 0.25, 0.3763], ["O", "4c", 0.3648, 0.25, 0.567], ["O", "8d", 0.099, 0.0971, 0.1185], ["Cl", "8d", 0.2163, 0.5804, 0.2094]], "relaxed_in": "r²SCAN+rVV10", "starting_structure": "a measured one from the Crystallography Open Database"}, "values": {"host_band_gap_eV": 1.91, "stable_charges": [0], "transition_levels": [], "formation_energy_with_fermi_level_at_valence_band_top_eV": {"0": -0.02}, "formation_energy_with_fermi_level_in_mid_gap_eV": -0.02, "growth_for_these_energies": {"chemical_potentials_from_elements_at_0_K_eV": {"C": 0.0}, "in_equilibrium_with": ["the phases into which the crystal would decompose, in its place", "elemental C", "solid (H₃O)Cl from the Materials Project", "solid (H₃O)Cl·2H₂O from the Materials Project"]}}, "ground_state": {"method": "r²SCAN+rVV10", "program": "our DFT code", "energy_above_hull_meV_per_atom": 367, "magnetic_order": "none"}, "notes_on_the_results": {"notes": ["Charges from +2 to −2 were calculated, in a supercell of 160 atoms whose images lie 10.8 Å apart. There, at one mean-value k-point, away from Γ, VASP relaxed 15 defect structures with PBEsol, and then, with r²SCAN+rVV10, the best at each charge that the defect held. A relaxation stops, often at its first step in the second functional, once it is predicted to gain under 4 meV more in the first or 8 meV in the second, and that gain is counted. One that runs out of steps may have up to 50 meV left. The size correction (after Kumagai and Oba) uses a static permittivity of 3.5 to 4.0 by axis. Of two sites it is on the one that is lowest at a charge of 0, by 1.73 eV in PBEsol. Its other charges were started only there, and on another site its levels may differ. Of the five sites that C has, only three were calculated.", "Aligned by the mean electrostatic potential, HSE06's valence-band top lies 0.48 eV below r²SCAN+rVV10's, and its conduction-band bottom 0.36 eV above r²SCAN+rVV10's, whose gap is 1.08 eV with the supercell's settings. Unless it is said below, a deep level stays put while those edges move, so its depth changes by that edge's shift.", "The defect is neutral at every Fermi level, with no level in the gap.", "At a charge of 0, one H atom nearby moves 1.2 Å, into the empty site, and then has 1 O at 0.98 Å, while 2 other H atoms move 0.8 to 1.0 Å, and 4 atoms have between them formed 1 H–H bond of 0.75 Å and 1 H–O bond of 0.98 Å.", "By these energies the crystal can't form from Cl₂, H₂ and O₂ at 1000 K and 1 bar (−1.20 eV for Cl, −0.71 eV for H and −1.10 eV for O), so, of the growths that its competing phases allow, the one that needs the least of those gases is taken, whether or not it is the best. These energies put the crystal 367 meV per atom above its competing phases of other formulas, so it is taken as level with them, which narrows the chemical potentials' range or fixes them.", "It didn't settle on every site, so a lower one may have been missed.", "No growth is in equilibrium with so unstable a crystal. Its own atoms' chemical potentials are on average 0.37 eV higher than those that are used, and one element's may be many times that, which would shift the formation energies, but not the levels. When neutral it costs about nothing, so it mixes freely with the host.", "The remaining notes are on the crystal's structure and ground state.", "Its volume ends 6% smaller than in the measured structure from which it began. The calculation leaves out thermal and zero-point expansion.", "In our tests on crystals of molecules, so narrow a gap in r²SCAN+rVV10 was typically 25 to 40% narrower than HSE06's, which may itself be too narrow."], "on_the_method": {"known_error": "This sort of defect wasn't checked systematically, but donors' levels deeper than 0.1 eV were 0.4 eV from measured ones on average, and anion vacancies' 0.6 eV; formation energies were 0.5 eV off for Schottky and Frenkel pairs, nearly all in halides, and a like calculation of neutral oxygen vacancies was 0.8 eV off."}}, "run_times": {"this_property": ["Our DFT code, r²SCAN single point, 2 runs (80 atoms): 6 s (12 k-points) and 40 s (48 k-points) on 16 vCPUs.", "Our DFT code, r²SCAN single point with band energies, 4 runs (80 atoms): from 13 s (30 k-points, bands at 4 k-points) to 50 s (12 k-points, bands at 39 k-points) on 16 vCPUs, summing to 92 s.", "Our DFT code, HSE06 single point with band energies (80 atoms, 8 k-points, bands at 1 k-point): 2.1 min on 32 vCPUs (Intel Xeon).", "Our DFT code, r²SCAN DFPT Γ-point phonons, permittivity and Born charges with their ground state (80 atoms, 24 k-points, further k-points of its own for the field's response): 24 min on 16 vCPUs (Intel Xeon).", "pydefect, finite-size charge corrections, 10 runs: 2 to 4 s each on 4 vCPUs (AMD EPYC), summing to 28 s.", "Its runs, timed or not, include those on the perfect crystal, and any on an element, but not those behind its hull of competing phases."]}}